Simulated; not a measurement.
{"formula": "Ge3As2Se6", "space_group": "R-3m", "property": "Seebeck coefficient against doping and temperature", "of": {"carriers": "electrons"}, "method": {"name": "Boltzmann equation at a constant relaxation time, on HSE06's bands with spin–orbit coupling, as our own script fitted them to its levels and r²SCAN's", "program": "The DFT code and BoltzTraP2 26.3.1", "known_error": "In our tests on 16 doped crystals with gaps under 1 eV in r²SCAN, it missed 66 measured coefficients by 20 μV/K in the median, and nine in ten by under 70. Our checks add no k-points between the lines that a note describes, so a value can occasionally be off by several times what they show, above all where many bands cross near an edge, as in a supercell."}, "notes": ["The undoped values hang on the gap, and the coefficient above all on the assumption that electrons and holes have the same relaxation time. At 300 K they hold only for a perfect crystal, since a real one's defects can outnumber so few carriers.", "Each mass is that of one parabolic band with as many electrons and the same conductivity or Seebeck coefficient. Those are of the electrons alone, and count the undoped crystal's own among them.", "The values without an axis are for grains of all orientations side by side.", "While one sign of carrier conducts, the coefficient depends on how the relaxation time changes with energy, and not on its length. The second set of values has scattering in proportion to the density of states, which in doped crystals missed measurements by more, nearly always falling short, and sometimes had the wrong sign.", "Doping only moves the Fermi level in the static crystal's bands, which is crude at 10²¹ per cm³. Phonon drag and polarons are left out, and whether the crystal can be so doped or so heated isn't calculated."], "caution": "The crystal's structure or ground state is in some doubt; see the notes after the results.", "structure": {"cell": {"a": 3.868, "c": 57.085}, "sites": [["Ge", "3a", 0, 0, 0], ["Ge", "6c", 0, 0, 0.2751], ["As", "6c", 0, 0, 0.4504], ["Se", "6c", 0, 0, 0.0863], ["Se", "6c", 0, 0, 0.1919], ["Se", "6c", 0, 0, 0.3621]], "relaxed_in": "r²SCAN+rVV10", "starting_structure": "a calculated one from the Alexandria database"}, "values": {"net_doping_per_cm3": [1e+18, 1e+19, 1e+20, 1e+21], "seebeck_coefficient_microvolt_per_K": {"300 K": [-509, -311, -116, -50], "600 K": [-313, -372, -184, -90], "900 K": [-5, -246, -245, -122]}, "seebeck_coefficient_with_scattering_by_density_of_states_microvolt_per_K": {"300 K": [-507, -312, -134, -7], "600 K": [-155, -369, -181, -8], "900 K": [97, -145, -202, -25]}, "seebeck_coefficient_by_axis_microvolt_per_K": {"a": {"300 K": [-509, -311, -116, -46], "600 K": [-316, -370, -181, -83], "900 K": [-23, -251, -237, -113]}, "c": {"300 K": [-498, -300, -108, -71], "600 K": [-272, -414, -247, -133], "900 K": [171, -194, -352, -172]}}, "conductivity_over_relaxation_time_1e18_per_ohm_m_s": {"300 K": [0.078, 0.77, 6.3, 56], "600 K": [0.094, 0.6, 5.5, 53], "900 K": [0.63, 0.81, 5.3, 50]}, "conductivity_over_relaxation_time_by_axis_1e18_per_ohm_m_s": {"a": {"300 K": [0.11, 1.1, 9.1, 71], "600 K": [0.14, 0.86, 7.8, 68], "900 K": [0.86, 1.1, 7.3, 64]}, "c": {"300 K": [0.01, 0.099, 0.76, 25], "600 K": [0.013, 0.082, 0.77, 24], "900 K": [0.17, 0.18, 1.1, 24]}}, "undoped_seebeck_coefficient_microvolt_per_K": {"300 K": 17, "600 K": 42, "900 K": 32}, "undoped_seebeck_coefficient_with_scattering_by_density_of_states_microvolt_per_K": {"300 K": 352, "600 K": 227, "900 K": 125}, "undoped_seebeck_coefficient_by_axis_microvolt_per_K": {"a": {"300 K": 22, "600 K": 35, "900 K": 14}, "c": {"300 K": -103, "600 K": 173, "900 K": 214}}, "undoped_conductivity_over_relaxation_time_1e18_per_ohm_m_s": {"300 K": 0.00024, "600 K": 0.076, "900 K": 0.63}, "undoped_conductivity_over_relaxation_time_by_axis_1e18_per_ohm_m_s": {"a": {"300 K": 0.00035, "600 K": 0.11, "900 K": 0.86}, "c": {"300 K": 2.9e-05, "600 K": 0.011, "900 K": 0.17}}, "undoped_carriers_of_each_sign_per_cm3": {"300 K": 1500000000000000.0, "600 K": 5.7e+17, "900 K": 5.3e+18}, "fermi_level_above_the_conduction_band_bottom_eV": {"300 K": [-0.1, -0.04, 0.03, 0.32], "600 K": [-0.24, -0.13, 0.01, 0.3], "900 K": [-0.28, -0.22, -0.04, 0.27]}, "conductivity_mass_in_electron_masses": {"300 K": [0.36, 0.37, 0.45, 0.51], "600 K": [0.47, 0.47, 0.51, 0.53], "900 K": [0.52, 0.52, 0.54, 0.56]}, "seebeck_mass_in_electron_masses": {"300 K": [1.1, 1.1, 0.93, 1.7], "600 K": [0.94, 0.94, 0.9, 1.6], "900 K": [null, 1.0, 1.0, 1.5]}, "highest_power_factor_over_relaxation_time_1e10_W_per_m_K2_s": {"300 K": 14, "600 K": 43, "900 K": 75}, "doping_at_that_power_factor_per_cm3": {"300 K": 9e+20, "600 K": 1e+21, "900 K": 1e+21}, "seebeck_coefficient_at_that_power_factor_microvolt_per_K": {"300 K": -54, "600 K": -90, "900 K": -122}, "with_a_coefficient_of_at_least_100_microvolt_per_K": {"highest_power_factor_over_relaxation_time_1e10_W_per_m_K2_s": {"300 K": 11, "600 K": 35}, "doping_at_that_power_factor_per_cm3": {"300 K": 4e+19, "600 K": 7e+20}, "seebeck_coefficient_at_that_power_factor_microvolt_per_K": {"300 K": -186, "600 K": -101}}, "gap_of_these_bands_eV": 0.54}, "ground_state": {"method": "r²SCAN+rVV10", "program": "dft", "energy_above_hull_meV_per_atom": 112, "magnetic_order": "none"}, "notes_on_the_results": {"notes": ["The bands are r²SCAN's, corrected by a fit to HSE06's own levels at 47 k-points. Near the edges the fit misses a point that is left out of it by about 8 meV, on average.", "The bands have a gap of 0.54 eV, against a gap of 0.36 eV in r²SCAN with spin–orbit coupling.", "The sums count the calculated bands' states within 1.2 eV of the band edges, with BoltzTraP2's limit on the Fermi function's argument (fd._FD_XMAX) set to 60. For the second set, our script finds the mean squared velocity at each energy in bins of 0.005 meV, on up to eight randomly shifted k-meshes.", "BoltzTraP2 interpolated the bands from 2,219 k-points that symmetry leaves distinct, and misses further points near the edges by about 1 meV. The crystal's lattice planes lie up to 19.0 Å apart, so each k-point near a band edge was put on a line of 16 across the zone, at right angles to those planes. As a check, the sums were repeated with lines of half as many, and with a Fourier series that is smoother from one line to the next, each time with other random shifts. That changes the given tables of Seebeck coefficients and conductivities by 5% or less, with a coefficient's size taken as at least 86 μV/K and at most 500. A Seebeck mass is also null where the coefficient is under 10 μV/K in size.", "The undoped crystal's own electrons and holes change the coefficient by 10 μV/K or more up to 10¹⁸ per cm³ at 600 K and up to 10¹⁹ at 900 K, and the second set's often at heavier doping and lower temperature too. Those values hang on the gap, and on giving electrons and holes the same relaxation time.", "The highest power factor is sought among the dopings of 10¹⁷ to 10²¹ per cm³ that give the coefficient the carriers' own sign, and leave the Fermi level within 0.5 eV of the gap. At 600 and 900 K it is still rising at one of those limits. At 300 and 600 K its coefficient is under 100 μV/K in size, so the carriers' own conduction of heat would leave a poor thermoelectric.", "The remaining notes are on the crystal's structure and ground state.", "In r²SCAN+rVV10, a gap as narrow as this crystal's is often half the real one, or less."]}, "run_times": {"this_property": ["r²SCAN single point, 2 runs (11 atoms): 5 s (49 k-points) and 13 s (196 k-points) on 4 vCPUs (AMD EPYC).", "r²SCAN single point with band energies, 3 runs (11 atoms, 121 k-points): from 9 s (bands at 42 k-points) to 19 s (bands at 65 k-points) on 4 vCPUs (AMD EPYC), summing to 38 s.", "r²SCAN single point with band energies (11 atoms, 121 k-points, bands at 69 k-points): 5 s on 16 vCPUs (AMD EPYC).", "r²SCAN+SOC single point with band energies, 9 runs (11 atoms, 100 k-points): from 9 s (bands at 5 k-points) to 36 s (bands at 74 k-points) on 16 vCPUs (AMD EPYC), summing to 4.2 min.", "Gaussian-process model of a hybrid's correction to the bands, 4 runs: 1 to 2 s each on 4 vCPUs (AMD EPYC), summing to 6 s.", "HSE06+SOC single point with band energies, 6 runs (11 atoms, 25 k-points, light settings): from 76 s (bands at 6 k-points) to 2.2 min (bands at 9 k-points) on 32 vCPUs (AMD EPYC), summing to 10 min.", "r²SCAN+SOC single point with band energies, 22 runs (11 atoms, 100 k-points): from 31 s (bands at 85 k-points) to 2.2 min (bands at 86 k-points) on 16 vCPUs (Intel Xeon), summing to 23 min.", "BoltzTraP2, band interpolation and Boltzmann transport, 3 runs (11 atoms, 10 bands): from 42 s (1,119 irreducible k-points) to 82 s (2,219 irreducible k-points) on 4 vCPUs (AMD EPYC), summing to 3.2 min.", "Together these used 13 vCPU-hours."]}}